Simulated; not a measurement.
{"formula": "Gd3Bi5O12", "space_group": "I-43m", "property": "relaxed structure and formation energy", "method": {"name": "r²SCAN", "program": "dft", "known_error": "On oxides and halides in our tests, it missed measured formation enthalpies by 0.07 eV per atom and volumes by 1% on average. Its competing phases and elements may have used any of our builds. Put on one zero, their energies agreed within 0.13 meV per atom in nine of ten, but about one magnetic run in fifty ended in another state."}, "notes": ["A learned potential took the relaxation's first steps, and DFT finished it. No distortion of lower symmetry was looked for, except any that an order of spins or orbitals brings, so the crystal may be unstable against one.", "The values with spin–orbit coupling rest on a further run, with no atom moved and the spins started along c. All the others leave it out. In our tests on four compounds of Pb, formation energies lay 0.12 eV per atom below measured enthalpies on average without the coupling, and 0.03 below with it.", "The hull is built from a list of measured and predicted phases of these elements, in the same method. Most of those were relaxed by a learned potential and then loosely by DFT, which in a few left the potential's cell as it was.", "Without spin–orbit coupling, which lowers free atoms of Tl, Pb, Bi and Po, the cohesive energy is too high.", "A label such as Bi1 counts that element's sites, in the structure's order.", "The formation energy is relative to ferromagnetic hcp Gd, rhombohedral Bi and O₂ molecules.", "Our list of phases has no other structure of this formula, so none was compared.", "With spin–orbit coupling a gap in r²SCAN is usually too narrow, so it needn't be nearer the real one than the gap without.", "r²SCAN can choose the wrong magnetic order, or give one to a crystal that really has none."], "caution": "Some of these results are doubtful; see the notes after them.", "structure": {"cell": {"a": 11.077}, "sites": [["Gd", "12d", 0.25, 0.5, 0], ["Bi", "8c", 0.24, 0.24, 0.24], ["Bi", "12e", 0.2811, 0, 0], ["O", "24g", 0.1048, 0.1048, 0.395], ["O", "24g", 0.1374, 0.1374, 0.6561]], "relaxed_in": "r²SCAN", "before_relaxation": {"source": "a guess, made by putting other elements into a known structure and scaling its cell", "space_group": "I-43m", "cell": {"a": 10.99}, "sites": [["Gd", "12d", 0.25, 0.5, 0], ["Bi", "8c", 0.243, 0.243, 0.243], ["Bi", "12e", 0.2806, 0, 0], ["O", "24g", 0.0987, 0.0987, 0.3921], ["O", "24g", 0.1399, 0.1399, 0.6618]]}}, "values": {"formation_energy_eV_per_atom": -2.237, "energy_above_hull_meV_per_atom": 0, "cohesive_energy_eV_per_atom": 5.12, "band_gap_eV": 3.17, "gap_is_direct": false, "least_direct_gap_eV": 3.22, "density_g_per_cm3": 8.35, "volume_Å3_per_atom": 16.99, "magnetic_order": "ferrimagnetic", "kind_of_order_is_decided_in_this_method": false, "net_moment_μB_per_formula_unit": 7.0, "formation_energy_with_spin_orbit_eV_per_atom": -2.139, "band_gap_with_spin_orbit_eV": 3.07, "dimensions_of_bonding": 3, "is_polar": false, "nearest_neighbours_Å": {"Bi–O": 2.07, "Gd–O": 2.3}, "neighbours": {"Gd": "8 O (4 at 2.30 and 4 at 2.62 Å)", "Bi1": "6 O (3 at 2.13 and 3 at 2.73 Å) [BiO₃ trigonal pyramid]", "Bi2": "4 O (2 at 2.07 and 2 at 2.26 Å) [BiO₄, all to one side, with angles of 79, 105 and 144°]", "O1": "2 Bi at 2.07 and 2.73 Å and 2 Gd at 2.30 Å", "O2": "2 Bi at 2.13 and 2.26 Å (136° apart) and 2 Gd at 2.62 Å"}, "shortest_distances_of_other_pairs_Å": {"Gd–Bi": 3.68, "Bi–Bi": 3.79, "Gd–Gd": 3.92}, "lowest_mixture_of_other_formulas": [{"formula": "Bi2O3", "space_group": "P2_1/c", "share_of_atoms": 0.625, "formation_energy_eV_per_atom": -1.284, "structure_is_from": "the Materials Project"}, {"formula": "Gd2O3", "space_group": "Ia-3", "share_of_atoms": 0.375, "formation_energy_eV_per_atom": -3.722, "structure_is_from": "the Materials Project"}], "energy_above_that_mixture_meV_per_atom": -39}, "notes_on_the_results": {"notes": ["The lowest orders that were compared lie within 1 meV per magnetic atom of each other, so in this method the crystal would order only below about 10 K, if at all, unless other pairs of spins couple more strongly.", "Through its 8 O, Gd shares edges with 4 Gd and 8 Bi. Through its 6 O, Bi1 shares edges with 6 Gd, and corners with 6 Bi (Bi–O–Bi 103 to 136°). Through its 4 O, Bi2 shares edges with 4 Gd, and corners with 4 Bi (Bi–O–Bi 103 to 136°).", "The relaxed crystal is itself among the listed phases, one built by analogy with a form of Gd₃As₅O₁₂.", "The magnetic order is undecided, since the lowest states are too close to rank with confidence.", "The gap depends on the order: in r²SCAN and on the same k-points, another state, with opposed spins and no net moment, has a gap that is 0.06 eV wider.", "The band gap is indirect, from Γ to a point near k = (0.25, 0.25, 0.23). At their nearest, the two edges' k-points lie 0.24 Å⁻¹ apart. Both edges of the gap belong to the majority spin. The least direct gap within one spin lies at a point near k = (0.24, 0.22, 0.21). Here k is in the reciprocal axes of the conventional cell.", "Its band edges weren't searched for again with spin–orbit coupling, so its gap with that may be too wide.", "Without spin–orbit coupling, a wide gap in r²SCAN of an oxide of Bi is typically within about 10% of the measured edge of absorption."]}, "run_times": {"relaxation_and_ground_state": ["The learned potential PET-OMat, first guess at the structure, which DFT may not use (40 atoms): 12 s on 4 vCPUs (AMD EPYC).", "r²SCAN single point, 2 runs (40 atoms, spin-polarised): 53 s (16 k-points, light settings) and 58 s (3×3×3 k-mesh) on 4 vCPUs (AMD EPYC).", "r²SCAN single point, 11 runs (spin-polarised): from 18 s (40 atoms, 3×3×3 k-mesh, light settings) to 56 s (40 atoms, 4×4×4 k-mesh) on 16 vCPUs (AMD EPYC), summing to 5.4 min.", "r²SCAN relaxation (40 atoms, 3×3×3 k-mesh, spin-polarised, 7 steps): 42 s on 16 vCPUs (AMD EPYC).", "r²SCAN single point with band energies, 5 runs (40 atoms, spin-polarised): from 29 s (2×2×2 k-mesh, bands at 13 k-points) to 2.0 min (4×4×4 k-mesh, bands at 44 k-points) on 16 vCPUs (AMD EPYC), summing to 7.1 min.", "r²SCAN+SOC single point with band energies (40 atoms, 2×2×2 k-mesh, bands at 13 k-points): 21 min on 16 vCPUs (AMD EPYC).", "Together these used 9.1 vCPU-hours."]}}